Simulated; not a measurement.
{"formula": "Zn2SnSiN4", "space_group": "Pmn2_1", "property": "point defect", "of": {"defect": "Zn vacancy"}, "method": {"name": "DD-RSH-CAM supercell at one k-point, with the atoms held where r²SCAN left them after a search in PBEsol, and corrected for its size", "program": "VASP 6.6.1, with our DFT code for the band gap and the permittivities, and pydefect 0.10.1 for the correction"}, "notes": ["Charges from +4 to −2 were calculated, in a supercell of 64 atoms whose images lie 10.0 Å apart. There, at one mean-value k-point, away from Γ, VASP relaxed 38 defect structures with PBEsol, and then, with r²SCAN, the best at each charge that the defect held. A relaxation stops, often at its first step in the second functional, once it is predicted to gain under 4 meV more in the first or 8 meV in the second, and that gain is counted. One that runs out of steps may have up to 50 meV left. The size correction (after Kumagai and Oba) uses a static permittivity of 9.6 to 11.1 by axis.", "VASP then ran DD-RSH-CAM on four of the defect's structures and on the perfect cell, with the atoms held. Those are the states that were stable in r²SCAN or might become so, and the hybrid hasn't tested any other charge. The valence-band top is the perfect cell's highest level, moved by r²SCAN's step from its k-point to the true top, and the gap of 3.0 eV is DD-RSH-CAM's by our DFT code. These values leave out spin–orbit coupling, which hardly changes the ground state's gap. DD-RSH-CAM's share of exact exchange falls from 100% at short range to 18% at long range, which is the inverse of the crystal's electronic permittivity, and is half way between at 0.3 Å.", "At a charge of 0 or above, the vacancy's holes can bond the anions around it in many ways. So further starting structures brought those anions together, or moved one towards the empty site. The most promising new structures, if any, were also relaxed in r²SCAN, and count where it finds them clearly lower. A still lower one isn't ruled out.", "Only the nearest neighbours are listed, so longer bonds may be left out.", "The remaining notes are on the crystal's structure and ground state.", "The gap in r²SCAN is typically 20 to 30% too narrow, by our tests."], "caution": "Some of these results are doubtful; see the notes after them.", "values": {"host_band_gap_eV": 3.01, "stable_charges": [1, -1, -2], "further_charges_may_be_stable": true, "transition_levels": [{"charges": "+1/-1", "above_valence_band_eV": 0.88, "below_conduction_band_eV": 2.12}, {"charges": "-1/-2", "above_valence_band_eV": 1.75, "below_conduction_band_eV": 1.26}]}, "structure": {"cell": {"a": 6.348, "b": 5.623, "c": 5.256}, "sites": [["Zn", "4b", 0.2486, 0.1654, 0], ["Sn", "2a", 0, 0.347, 0.5001], ["Si", "2a", 0, 0.6733, 0.0013], ["N", "2a", 0, 0.3771, 0.8934], ["N", "2a", 0, 0.6765, 0.3331], ["N", "4b", 0.2246, 0.8224, 0.8881]], "relaxed_in": "r²SCAN", "starting_structure": "a calculated one from the Alexandria database"}, "ground_state": {"method": "r²SCAN", "program": "our DFT code", "energy_above_hull_meV_per_atom": 21, "magnetic_order": "none"}, "notes_on_the_results": {"notes": ["As the Fermi level rises through the gap, the defect's charge goes from +1 to −1, then −2. (+1/−1) lies 0.88 eV above the valence-band top and 2.12 eV below the conduction-band bottom. It takes more than one electron at once (negative U), and there the charge 0 lies 0.82 eV higher. (−1/−2) lies 1.75 eV above the valence-band top and 1.26 eV below the conduction-band bottom.", "Counting from the valence-band top, the study from r²SCAN's energies, in HSE06's gap of 2.6 eV, has (+1/−1) unsettled at 0.49 eV; (−1/−2) at 1.28 eV. That puts (−1/−2) 1.27 eV below HSE06's conduction-band bottom. That study's energy at a charge of −1 isn't plain r²SCAN's, whose self-interaction tends to spread a carrier. The trapped hole's energy is taken from its orbital, as calculated in the same structure without that carrier. Not all of that study's levels are settled.", "At a charge of −2, its 4 nearest N (at first 2.02 to 2.05 Å away) move about 0.1 Å outwards. At a charge of −1, with one unpaired electron and 66% of the atoms' spin on one N, its 4 nearest N (at first 2.02 to 2.05 Å away) move about 0.1 Å outwards. At a charge of +1, with one unpaired electron and 87% of the atoms' spin on two N, one N atom nearby moves 1.0 Å, and then has 1 N at 1.39 Å, while one other N atom moves 0.9 Å.", "At a charge of +1, DD-RSH-CAM leaves a force of 1.0 eV/Å, net of any in the perfect cell, on an atom, so that state might gain up to some tenths of an eV by relaxing. With self-interaction taken out, the study in r²SCAN traps a hole 1.28 eV from the valence-band top, at a charge of −1. Methods can differ by half an eV or more on such a carrier, even on one structure.", "The study in r²SCAN has these doubts, which the hybrid hasn't tested. With the Fermi level at the valence-band top, Sn on Zn's site and a distant vacancy of Sn together cost 3.1 eV less, so there this vacancy may turn into such a pair."], "on_the_method": {"known_error": "This sort of defect wasn't checked systematically, but donors' levels deeper than 0.1 eV were 0.4 eV from measured ones on average, and anion vacancies' 0.2 eV."}}, "run_times": {"this_property": ["Our DFT code, r²SCAN DFPT permittivity and Born charges with their ground state (16 atoms, 96 k-points, further k-points of its own for the field's response): 44 s on 16 vCPUs (AMD EPYC).", "Our DFT code, RPA@r²SCAN dielectric matrix at one q-point with its ground state (16 atoms, 2 k-points, 783 empty bands, 150 eV screening cutoff): 11 s on 16 vCPUs (Intel Xeon).", "Our DFT code, DD-RSH-CAM single point (16 atoms, 54 k-points): 57 s on 16 vCPUs (Intel Xeon).", "Our DFT code, r²SCAN single point (16 atoms, 48 k-points): 18 s on 4 vCPUs (Intel Xeon Platinum 8124M).", "Our DFT code, HSE06 single point (16 atoms, 54 k-points): 41 s on 16 vCPUs (AMD EPYC).", "Our DFT code, r²SCAN single point with band energies (16 atoms, 108 k-points, bands at 4 k-points): 18 s on 4 vCPUs (AMD EPYC).", "Our DFT code, r²SCAN DFPT Γ-point phonons, permittivity and Born charges with their ground state (16 atoms, 96 k-points, further k-points of its own for the field's response): 69 s on 16 vCPUs (AMD EPYC).", "pydefect, finite-size charge corrections, 42 runs: 2 to 3 s each on 4 vCPUs, summing to 92 s.", "Its runs, timed or not, include those on the perfect crystal, and the semilocal search for the defect's structures."]}}